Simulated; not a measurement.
{"formula": "NdPdP", "space_group": "P6_3/mmc", "property": "phonon-limited electrical resistivity", "method": {"name": "Harmonic phonons and their coupling to the electrons by linear response in r²SCAN, without spin–orbit coupling, and then the Boltzmann equation, whose result our own script scales to the converged plasma energy", "program": "our DFT code", "known_error": "In our tests it gave 0.35 to 1.6 times the measured resistivities of 37 compounds, and typically 0.85 times, but no crystal in those tests has 4f moments."}, "notes": ["The mesh of phonons stands for a supercell 13 Å wide. The electrons' smearing of 0.4 eV, with which the phonons were calculated, can hide a weak charge-density wave. For the sums over the Fermi surface, the phonons and their coupling were interpolated onto a much denser mesh.", "The resistivity that is given without an axis is the inverse of the conductivity's mean over directions, the mean free path is a mean too, and the plasma energy a root mean square.", "The wire is a square one along the best of three directions at right angles, whose walls scatter every electron diffusely. Wires in other directions may differ: in our two tests on cubic metals, they gave up to 7% more in NiAl, and about twice as much in ReO₃.", "The 4f moments of Nd, which would scatter the carriers too, are left out.", "In our tests on 20 superconductors, λ in r²SCAN was typically 1.5 times the value inferred from experiment.", "The remaining notes are on the crystal's structure and ground state.", "Nd is calculated as trivalent, with its 4f electrons held in the core, so their moment and levels are left out. Its PAW file is pslibrary's, regenerated with an added f projector that was set by agreement with VASP."], "caution": "Some of these results are doubtful; see the notes after them.", "values": {"resistivity_300K_microohm_cm": 44, "resistivity_by_axis_300K_microohm_cm": {"a": 33, "c": 130}, "resistivity_rise_300K_percent_per_K": 0.36, "resistivity_77K_microohm_cm": 7.1, "resistivity_of_8nm_wire_along_best_of_three_axes_300K_microohm_cm": 58, "current_weighted_mean_free_path_300K_nm": 8.7, "drude_lifetime_300K_fs": 14, "electronic_thermal_conductivity_by_wiedemann_franz_300K_W_per_m_K": 17, "plasma_energy_eV": 2.8, "plasma_energy_by_axis_eV": {"a": 3.2, "c": 1.6}, "root_mean_square_fermi_speed_1e6_m_per_s": 0.46, "states_of_both_spins_at_fermi_level_per_eV_per_atom": 0.29, "electron_phonon_coupling_lambda": 0.26, "transport_electron_phonon_coupling": 0.3, "phonon_energy_below_which_half_of_the_transport_coupling_lies_meV": 17, "phonon_energy_below_which_half_of_the_resistivity_at_77K_lies_meV": 15}, "structure": {"cell": {"a": 4.213, "c": 7.886}, "sites": [["Nd", "2a", 0, 0, 0], ["Pd", "2c", "1/3", "2/3", 0.25], ["P", "2d", "1/3", "2/3", 0.75]], "relaxed_in": "r²SCAN", "starting_structure": "a measured one from the Crystallography Open Database"}, "ground_state": {"method": "r²SCAN", "program": "our DFT code", "energy_above_hull_meV_per_atom": 0, "magnetic_order_without_4f_moments": "none"}, "notes_on_the_results": {"notes": ["In μΩ cm, the resistivity is 1207 times the transport coupling, λ_tr, over the square of the plasma energy in eV, times 0.96 for how fully 300 K excites the phonons, and times 0.98 for the rest: the current favours the states that scatter least, and the bands change within kT of the Fermi level. The rise with temperature and the value at 77 K are by Ziman's formula, which at 77 K lay 10 to 80% above the full Boltzmann equation in our tests.", "The mean free path isn't scaled to the converged plasma energy, and its convergence with the mesh for the Fermi surface wasn't checked. With an eighth of the points on the mesh for the Fermi surface, the resistivity comes out 2% lower, and changes by up to 2% along single directions, and the wire's differs by 1%. The full mesh's density of states is within 3% of the converged one. The phonons' own mesh wasn't refined. At q = (0.5, 0, 0) and q = (0.5, 0, 0.5) in the reciprocal axes of the cell that is given, where a distortion would double the primitive cell, the phonons are merely interpolated, so an instability there could be missed."]}, "run_times": {"this_property": ["Our DFT code, r²SCAN single point, 2 runs (6 atoms): 7 s (108 k-points) and 14 s (1,008 k-points) on 4 vCPUs (Intel Xeon).", "Our DFT code, r²SCAN relaxation (6 atoms, 405 k-points, 5 steps): 23 s on 4 vCPUs (Intel Xeon).", "Our DFT code, r²SCAN DFPT electron–phonon coupling with its ground state, Boltzmann resistivity and Eliashberg equations (6 atoms, 486 k-points, 18-point q-mesh, 9,216-point fine k- and q-mesh): 11 min on 60 vCPUs (Intel Xeon).", "Together these used 11 vCPU-hours."]}}